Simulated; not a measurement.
{"formula": "BaAu2GeSeS3", "space_group": "P1", "property": "large polarons", "method": {"name": "r²SCAN+rVV10, by Fröhlich's model and Feynman's solution of it, from the band masses, the Born charges and the vibrations at Γ, with the response to a field in r²SCAN", "program": "dft", "known_error": "In our tests on six simple semiconductors and halides, the electrons' coupling lay within 20% of the value that follows from measurements in five (listed by Devreese, arXiv:cond-mat/0004497) and was half of it in CuCl (whose measured phonon we took from memory), and holes, edges of d or f bands and compounds of Pb, Bi or Po weren't tested."}, "notes": ["Spin–orbit coupling is left out. Where an edge is made of the levels of Au or Se, other than s levels, it can change that carrier's mass severalfold, and the other values change with the mass.", "Masses are in electron masses, at the polar phonons' energy from each band edge, and α is the Fröhlich coupling. The model leaves out short-range forces, which can trap a carrier whatever its α.", "Here k is in the reciprocal vectors of the cell that is given."], "caution": "Some of these results are doubtful; see the notes after them.", "structure": {"cell": {"a": 6.446, "b": 6.433, "c": 6.47, "alpha": 77.91, "beta": 59.81, "gamma": 61.16}, "sites": [["Ba", "1a", 0, 0, 0], ["Au", "1a", 0.4932, 0.3255, 0.6812], ["Au", "1a", 0.5015, 0.6955, 0.3339], ["Ge", "1a", 0.9923, 0.502, 0.512], ["Se", "1a", 0.3791, 0.4968, 0.1607], ["S", "1a", 0.0283, 0.5038, 0.8389], ["S", "1a", 0.6373, 0.8373, 0.5223], ["S", "1a", 0.9596, 0.1734, 0.5017]], "relaxed_in": "r²SCAN+rVV10", "starting_structure": "a calculated one from the Open Quantum Materials Database"}, "values": {"electron_frohlich_coupling": null, "electron_polaron_binding_meV": null, "electron_polaron_mass_m_e": null, "hole_frohlich_coupling": null, "hole_polaron_binding_meV": null, "hole_polaron_mass_m_e": null, "mean_longitudinal_polar_phonon_meV": null}, "ground_state": {"method": "r²SCAN+rVV10", "program": "dft", "energy_above_hull_meV_per_atom": 32, "magnetic_order": "none"}, "notes_on_the_results": {"notes": ["A polar vibration is so soft that the coupling depends on small errors in the forces. The lowest polar one lies at 34 cm⁻¹, and its kinetic energy is 56% Ba and 24% Au. Adding (2.5 meV)² to the square of each vibration's energy changes the coupling by more than our limit of 8%.", "ε∞ is 6.52 and ε₀ is 12.0, and 1/ε∞ − 1/ε₀, as a mean over directions, is 0.0696. The longitudinal polar modes that screen most lie between 5 and 47 meV. One mean stands for them only roughly. Of all this, only ε∞ counts as a value.", "Electrons, at Γ: the conductivity mass is 0.31, and α uses ⟨√m⟩² = 0.32. Summed over the polar modes, α is 1.32, and with a mean phonon of 14 meV the length √(ħ/2mω) is 29.3 Å. The polaron is bound by 19.0 meV, and its mass is 0.40. Another valley at a point near k = (0, 0.5, −0.5), 0.09 eV further from the gap, is left out. None of these numbers for the electrons counts as a value, since they rest on that soft vibration.", "Holes, at the zone-boundary point k = (0, 0.5, −0.5): the conductivity mass is 0.49, and α uses ⟨√m⟩² = 0.56. Summed over the polar modes, α is 1.75, and with a mean phonon of 14 meV the length √(ħ/2mω) is 22.0 Å. The polaron is bound by 25.0 meV, and its mass is 0.73. With the band's anisotropy, the coupling is taken to add to the polaron's mass as α = 2.10 would in a round band. By direction and band, the masses run from about 0.30 to 1.9 or more, so one mass stands for them only roughly. None of these numbers for the holes counts as a value, since they rest on that soft vibration.", "With so narrow a calculated gap, ε∞ and a light band's mass can be far off, and the polarons' values with them.", "The remaining notes are on the crystal's structure and ground state.", "At its size, the gap in r²SCAN+rVV10 is typically 20 to 40% too narrow, by our tests, and can be under half the real one."]}, "run_times": {"this_property": ["r²SCAN+rVV10 finite-difference Γ-point phonons with their ground state (8 atoms, 5×5×5 k-mesh): 3.3 min on 16 vCPUs (AMD EPYC).", "r²SCAN DFPT permittivity and Born charges with their ground state (8 atoms, 5×5×5 k-mesh, further k-points of its own for the field's response): 58 s on 16 vCPUs (AMD EPYC).", "r²SCAN+rVV10 single point with band energies, 4 runs (8 atoms, 5×5×5 k-mesh): from 9 s (bands at 22 k-points) to 17 s (bands at 189 k-points) on 16 vCPUs (AMD EPYC), summing to 49 s.", "r²SCAN+rVV10 single point with band energies (8 atoms, 5×5×5 k-mesh, bands at 1 k-point): 21 s on 4 vCPUs (AMD EPYC).", "Together these used 83 vCPU-minutes."]}}